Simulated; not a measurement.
{"formula": "TlF3", "space_group": "Pnma", "property": "lattice thermal conductivity", "of": {"temperature_K": 300}, "method": {"name": "the phonons' Boltzmann equation with three-phonon, four-phonon and isotope scattering, and wave-like tunnelling between branches, on forces from r²SCAN", "program": "Our DFT code, phono3py 4.13 and FourPhonon 1.3, with our own scripts for the force constants", "known_error": "In our test of r²SCAN near 300 K on 7 crystals with such strongly damped phonons, it was typically a factor of 1.4 from the measured value, and mostly too low."}, "notes": ["The conductivity is a mean over directions, for the perfect lattice as it is at 0 K, whether or not that survives to this temperature.", "The force constants were fitted to the forces in 86 randomly displaced supercells, with Born charges found by perturbation theory in our DFT code with r²SCAN.", "The strongest bonds set the cubic forces' share, which says little of a loosely held atom.", "The carriers' medians are weighted by the heat that each mode carries, and that of the free path needn't be the product of the other two. These medians follow whichever modes still carry the heat, so more scattering can raise them.", "Branches are counted from the lowest at each wavevector.", "The phonons' mesh has 441 wavevectors, and a listed mode's share of the heat is that of all its equivalent wavevectors together. The modes nearest Γ also stand for the longer waves that the mesh misses, so their shares, and those of the lowest frequencies, depend on the mesh.", "Tunnelling between branches is in the conductivity, and is left out of the shares of the heat and of the medians.", "Wavevectors q are in the reciprocal axes of the conventional cell.", "The vibrations are calculated without spin–orbit coupling, which can shift them with such heavy atoms.", "The remaining notes are on the crystal's structure and ground state.", "The gap of a halide in r²SCAN is typically 25 to 35% too narrow, by our tests."], "caution": "Some of these results are doubtful; see the notes after them.", "structure": {"cell": {"a": 5.908, "b": 7.023, "c": 4.828}, "sites": [["Tl", "4c", 0.1296, 0.25, 0.04], ["F", "4c", 0.464, 0.25, 0.8682], ["F", "8d", 0.1627, 0.5675, 0.8405]], "relaxed_in": "r²SCAN", "starting_structure": "a measured one from the Crystallography Open Database"}, "values": {"conductivity_W_per_m_K": 2.4, "conductivity_by_axis_W_per_m_K": {"a": 3.0, "b": 2.0, "c": 2.0}, "isotopically_pure_conductivity_W_per_m_K": 2.4, "conductivity_in_100_nm_grains_W_per_m_K": 2.0, "conductivity_by_axis_within_one_100_nm_grain_W_per_m_K": {"a": 2.5, "b": 1.8, "c": 1.8}, "frequency_below_which_heat_is_carried_in_100_nm_grains_cm-1": {"50%": 57, "90%": 240}, "percent_of_heat_by_the_lowest_three_branches_in_100_nm_grains": 54, "lattice_thermal_diffusivity_mm2_per_s": 0.81, "isochoric_heat_capacity_MJ_per_m3_K": 2.92, "heat_carriers": {"median_free_path_nm": 7.6, "median_speed_km_per_s": 1.9, "median_lifetime_ps": 3.9, "percent_of_heat_capacity_that_carries_half_the_heat": 1.5}, "frequency_below_which_heat_is_carried_cm-1": {"50%": 49, "90%": 208}, "percent_of_heat_by_frequency_cm-1": {"0 to 50": 51, "50 to 100": 26, "100 to 150": 8, "150 to 200": 4, "200 to 250": 3, "250 to 300": 2, "300 to 350": 2, "over 350": 4}, "percent_of_heat_by_branch": {"1": 19, "2": 22, "3": 19, "4": 5, "5": 4, "6": 3, "7 to 48": 28}, "modes_that_carry_the_most_heat": [{"branch": 3, "at": "q = (1/7, 0, 0)", "equivalent_wavevectors": 2, "frequency_cm-1": 34, "speed_km_per_s": 4.2, "lifetime_ps": 22, "percent_of_heat": 3.8}, {"branch": 1, "at": "q = (1/7, 0, 1/9)", "equivalent_wavevectors": 4, "frequency_cm-1": 17, "speed_km_per_s": 1.9, "lifetime_ps": 42, "percent_of_heat": 2.5}, {"branch": 3, "at": "q = (1/7, 0, 1/9)", "equivalent_wavevectors": 4, "frequency_cm-1": 49, "speed_km_per_s": 4.1, "lifetime_ps": 8.6, "percent_of_heat": 2.3}, {"branch": 2, "at": "q = (0, 0, 1/9)", "equivalent_wavevectors": 2, "frequency_cm-1": 23, "speed_km_per_s": 2.9, "lifetime_ps": 28, "percent_of_heat": 2.2}, {"branch": 3, "at": "q = (0, 0, 1/9)", "equivalent_wavevectors": 2, "frequency_cm-1": 24, "speed_km_per_s": 3.0, "lifetime_ps": 25, "percent_of_heat": 2.2}, {"branch": 2, "at": "q = (1/7, 0, 0)", "equivalent_wavevectors": 2, "frequency_cm-1": 24, "speed_km_per_s": 2.9, "lifetime_ps": 24, "percent_of_heat": 2.1}, {"branch": 2, "at": "q = (0, 1/7, 1/9)", "equivalent_wavevectors": 4, "frequency_cm-1": 26, "speed_km_per_s": 2.7, "lifetime_ps": 19, "percent_of_heat": 2.1}, {"branch": 3, "at": "q = (1/7, 1/7, 1/9)", "equivalent_wavevectors": 8, "frequency_cm-1": 53, "speed_km_per_s": 3.7, "lifetime_ps": 4.9, "percent_of_heat": 1.9}], "heat_capacity_weighted_anharmonic_linewidth_percent_of_frequency": 5.3, "cubic_forces_at_classical_thermal_displacements_percent_of_harmonic": 19, "four_phonon_percent_of_heat_carrying_phonons_scattering": 11, "tunnelling_percent_of_conductivity": 20}, "ground_state": {"method": "r²SCAN", "program": "our DFT code", "energy_above_hull_meV_per_atom": 0, "magnetic_order": "none"}, "notes_on_the_results": {"notes": ["The conductivity would be 10% higher without four-phonon scattering, and 1% lower in the relaxation-time approximation.", "Our own correction for the longest sound waves, which phono3py's mesh samples poorly, gives 10% of the conductivity.", "The grains' walls are taken to scatter every phonon. The conductivity in grains includes 0.47 W/(m K) of tunnelling, which was calculated again with the walls' scattering added to the modes' widths. The values by axis within one grain include tunnelling.", "Tunnelling isn't calculated again for the mean values without four-phonon scattering and with one isotope of each element, but is held at 0.47 W/(m K).", "By the fitted force constants, the lowest optical mode at Γ is 63 cm⁻¹, moving the atoms mostly along b, with 90% of its kinetic energy on Tl and 10% on F; and the lowest mode of the waves that double the cell, at q = (0, 1/2, 0), is 40 cm⁻¹, moving the atoms mostly along c, with 86% of its kinetic energy on Tl and 14% on F. A mode can be low because its atoms are heavy, so these shares needn't show which atom is held most loosely.", "At 300 K its phonons are strongly damped. Heat then also shifts their frequencies, which is left out, and can change the value by a third or more.", "A separate calculation of its harmonic spectrum, by frozen waves, found no imaginary mode at its own wavevectors.", "The remaining notes are on the crystal's structure and ground state.", "Only estimates put some other structures of this formula higher, so one may still be lower. They rest partly on a stored DFT result in VASP's r²SCAN, shifted by a fit to the scale of our DFT code's r²SCAN, and partly on a structure that a learned potential relaxed, and DFT didn't."]}, "run_times": {"this_property": ["Drawing of randomly displaced supercells: 2 s on 4 vCPUs (AMD EPYC).", "Our DFT code, r²SCAN single point, 90 runs: from 6 s (64 atoms, 2×2×2 k-mesh) to 31 s (80 atoms, 12 k-points) on 16 vCPUs, summing to 19 min.", "Our DFT code, r²SCAN DFPT permittivity and Born charges with their ground state (16 atoms, 72 k-points, further k-points of its own for the field's response): 26 s on 16 vCPUs (AMD EPYC).", "phono3py and FourPhonon, phonon Boltzmann transport with three-phonon scattering and randomly sampled four-phonon processes, after a fit of force constants to given forces (16 atoms, 441 three-phonon q-points): 3.9 min on 16 vCPUs (AMD EPYC).", "Together these used 6.2 vCPU-hours."]}}